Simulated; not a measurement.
{"subject": "Segregation of B as an interstitial to the Σ3 (112)[1-10] symmetric tilt boundary of Al3Sc (L12)", "series": ["Guests as interstitials at the Σ3 (112)[1-10] symmetric tilt boundary of Al3Sc (L12), in which the guest changes", "B as an interstitial at the grain boundaries of Al3Sc (L12), in which the boundary changes"], "method": "Plane-wave PAW r²SCAN, at a cutoff of 330 eV, with no spin–orbit coupling, zero-point energy or entropy. The periodic cell has 240 sites and one guest for every 1.64 nm² of the boundary, 13.6 Å from its images. Its size is fixed, and its second boundary, whose atoms are held, is 12.8 Å away. The learned potential PET-MAD proposed forms at the boundary from 66 starts. r²SCAN relaxed 6 of those forms, mostly the likeliest to be lowest. The perfect crystal, in a cell of 108 sites, was searched likewise. Throughout, the perfect crystal included, the guest is an added atom. It may prefer another sort of site, which isn't compared here. A guest beside a vacancy wasn't tried, and a large one may lie lower there. Relaxations ran to 0.015 eV/Å, looser than the program's default, on 2 k-points with a Gaussian smearing of 0.25 eV. Each energy is a single point on 15 k-points, at a smearing of 0.15 eV, with a search for lower electronic states, extrapolated to no smearing. In those the program solves a few k-points and interpolates to the rest, which isn't its default, and the search's trials take a coarser mesh. The other cells' meshes are about as dense. The other methods are such single points on r²SCAN's lowest structures, scaled to their own volume of Al3Sc: PBEsol (300 eV, lengths × 0.9961) and RPBE (300 eV, lengths × 1.0128). Neighbours are an element's atoms up to 1.25 times as far as its nearest. A Bader charge is left out where the program warned that the basins are ill-defined. A segregation energy is a form's energy less that of the guest's lowest form in the perfect crystal, so a negative one means that the boundary binds it. Whether the guest would dissolve or precipitate isn't tested.", "known_errors": "In our tests on 6 cases in conducting compounds, twice the area moved the lowest segregation energy by 0.03 eV on average (3% of the mean size, and at most 0.05 eV), and the change in the work of separation by 0.02 eV on average (2% of the mean size, and at most 0.03 eV). Harder searches on other potentials found a form over 0.05 eV lower, in the bulk or at the boundary, in 1 of 20 random cases, and on the faces in 1 of 20. The wider cells were of NiAl, RuAl and TiN, the searches were in those, ZrN and TaN, and neither had a silicide or an antisite. An added guest in a conducting compound has many forms. ", "lab_check": "Too few measurements could be compared to pass or fail our segregation energies in conducting compounds. Against the only one, a loosely measured free energy in NiAl, r²SCAN bound the guest too strongly, by 438% of the measured size.", "clean_boundary": {"method": "r²SCAN", "crystal": "L12", "sigma": 3, "disorientation_deg": 60.0, "energy_J_m2": 0.94, "excess_volume_A": 0.29, "roomiest_hole_radius_A": 2.17, "roomiest_hole_radius_in_the_bulk_A": 2.04, "repeat_in_coincidence_cells": 2, "found_by": "A search of 9,263 trials on interatomic potentials, ranked by the learned PET-MAD, varied the grains' slide, the boundary's number of atoms and its repeat, at the crystal's composition. r²SCAN relaxed the lowest candidates, and this is the lowest of those that ended soundly, or the simplest that ties with it. Another form lies within 3% of its energy."}, "in_the_perfect_crystal": [{"form": "interstitial", "r²SCAN": {"nearest_site_of_the_clean_cell_A": 2.04, "guest_to_neighbours_A": {"Al": [2.08, 2.08, 2.08, 2.08], "Sc": [2.21, 2.21]}, "guest_Voronoi_volume_A3": 9.5, "largest_move_of_the_host_A": 0.17, "guest_Bader_charge_e": -3.5}}, {"form": "interstitial", "r²SCAN": {"nearest_site_of_the_clean_cell_A": 1.1, "guest_to_neighbours_A": {"Al": [2.02, 2.24, 2.25, 2.25, 2.25]}, "guest_Voronoi_volume_A3": 11.6, "largest_move_of_the_host_A": 0.92, "above_the_lowest_eV": 0.64}}], "at_the_boundary": [{"form": "interstitial, 0.2 Å from the plane", "such_places_per_nm2": 2.44, "r²SCAN": {"nearest_site_of_the_clean_cell_A": 1.9, "guest_to_neighbours_A": {"Al": [2.12, 2.12, 2.22, 2.29, 2.29, 2.31], "Sc": [2.65, 2.76]}, "guest_Voronoi_volume_A3": 10.3, "largest_move_of_the_host_A": 0.24, "segregation_energy_eV": -1.2}}, {"form": "interstitial, 1.2 Å from the plane", "such_places_per_nm2": 1.22, "r²SCAN": {"nearest_site_of_the_clean_cell_A": 1.97, "guest_to_neighbours_A": {"Al": [2.13, 2.13, 2.16, 2.16, 2.22], "Sc": [2.55]}, "guest_Voronoi_volume_A3": 11.4, "largest_move_of_the_host_A": 0.16, "guest_Bader_charge_e": -3.38, "segregation_energy_eV": -1.1}}, {"form": "interstitial, 0.6 Å from the plane", "such_places_per_nm2": 1.22, "r²SCAN": {"nearest_site_of_the_clean_cell_A": 2.03, "guest_to_neighbours_A": {"Al": [2.15, 2.15, 2.16, 2.16, 2.28, 2.28], "Sc": [2.54]}, "guest_Voronoi_volume_A3": 10.0, "largest_move_of_the_host_A": 0.13, "guest_Bader_charge_e": -3.92, "segregation_energy_eV": -0.99}}, {"form": "interstitial, 0.8 Å from the plane", "such_places_per_nm2": 2.44, "r²SCAN": {"nearest_site_of_the_clean_cell_A": 1.71, "guest_to_neighbours_A": {"Al": [2.08, 2.12, 2.21, 2.24], "Sc": [2.46, 2.54]}, "guest_Voronoi_volume_A3": 11.7, "largest_move_of_the_host_A": 0.38, "guest_Bader_charge_e": -3.09, "segregation_energy_eV": -0.93}}, {"form": "interstitial, 0.6 Å from the plane", "such_places_per_nm2": 1.22, "r²SCAN": {"nearest_site_of_the_clean_cell_A": 1.91, "guest_to_neighbours_A": {"Al": [2.11, 2.11, 2.27, 2.27, 2.27, 2.27], "Sc": [2.72, 2.77]}, "guest_Voronoi_volume_A3": 10.3, "largest_move_of_the_host_A": 0.19, "guest_Bader_charge_e": -3.82, "segregation_energy_eV": -0.74}}, {"form": "interstitial, 1.0 Å from the plane", "such_places_per_nm2": 1.22, "r²SCAN": {"nearest_site_of_the_clean_cell_A": 1.36, "guest_to_neighbours_A": {"Al": [2.04, 2.13, 2.13, 2.23, 2.23], "Sc": [2.62, 3.13, 3.14]}, "guest_Voronoi_volume_A3": 11.3, "largest_move_of_the_host_A": 0.68, "segregation_energy_eV": -0.73}}], "lowest_form": {"segregation_energy_eV": {"r²SCAN": -1.2, "PBEsol": -1.16, "RPBE": -1.0}, "agreement": "The methods agree on the sign. In r²SCAN, PBEsol and RPBE the boundary binds the guest. They span 0.20 eV, or 17% of the largest."}, "cohesion": {"method": "The cell is parted at the weakest cut that was found for the clean boundary (others may be as weak) by 13 Å of vacuum, with a dipole correction, and relaxed. The change in the work of separation is the guest's energy on the faces less that in its lowest form at the boundary (Rice and Wang's measure), so a positive one strengthens it and a negative one embrittles it. This is ideal brittle parting, with no plasticity, and it matters only as far as the guest gathers there. r²SCAN relaxed 7 of the potential's forms on the faces.", "lab_check": "Too few measurements could be compared to pass or fail our changes to cohesion in conducting compounds. r²SCAN had the right sign for 0 of 2 guests that mechanical tests find to strengthen NiAl's boundaries, or for 2 of 2 with the guest left where the cut finds it. No other compound was checked.", "doubts": ["Some of these results are doubtful; see the notes after them."], "with_the_guest_in_its_lowest_form_on_or_just_under_either_face": {"form": "added, 1.1 Å beneath the outermost plane of a face that ends in Al", "r²SCAN": {"guest_to_neighbours_A": {"Al": [2.08, 2.1, 2.12, 2.13, 2.22], "Sc": [2.64]}, "guest_Voronoi_volume_A3": 13.6, "largest_move_of_the_host_A": 0.87, "change_in_work_function_eV": -0.08, "segregation_energy_eV": -1.68}, "change_in_work_of_separation_eV_per_guest": {"r²SCAN": -0.47, "PBEsol": -0.33, "RPBE": -0.45}, "at_this_coverage": {"r²SCAN": {"J_m2": -0.05, "percent_of_the_clean_work": -1.9}}, "agreement": "The methods agree on the sign. In r²SCAN, PBEsol and RPBE it lowers the work of separation of the boundary. They span 0.14 eV, or 30% of the largest."}, "with_the_guest_left_where_that_cut_finds_it": {"form": "added, 0.6 Å beneath the outermost plane of a face that ends in Al, though open to the vacuum", "r²SCAN": {"guest_to_neighbours_A": {"Al": [2.08, 2.21, 2.22, 2.24, 2.42, 2.57], "Sc": [2.77]}, "largest_move_of_the_host_A": 0.99, "change_in_work_function_eV": -0.09, "segregation_energy_eV": -0.97}, "change_in_work_of_separation_eV_per_guest": {"r²SCAN": 0.24, "PBEsol": 0.33, "RPBE": 0.26}, "at_this_coverage": {"r²SCAN": {"J_m2": 0.02, "percent_of_the_clean_work": 1.0}}, "agreement": "The methods agree on the sign. In r²SCAN, PBEsol and RPBE it raises the work of this parting, which isn't the easiest. They span 0.09 eV, or 27% of the largest."}, "notes_on_the_results": {"doubts": ["In r²SCAN, on the faces, the cell without the guest is magnetic, which may be an artefact."]}}, "structure": {"about": "The lowest form at the boundary, relaxed in r²SCAN, in Å, from the guest outwards. The boundary is normal to z.", "cell": [[11.559, 7.078, 0.0], [-11.559, 7.078, 0.0], [0.0, 0.0, 25.61]], "atoms": "B 0.00 0.00 0.00; Al 1.56 -0.73 -1.23; Al -1.51 -0.84 -1.23; Al -1.37 -0.40 1.70; Al 1.53 -0.48 1.64; Al 1.44 1.77 0.24; Al -1.39 1.84 0.17; Sc 0.08 1.56 -2.14; Sc 0.02 -2.70 0.59; Al 0.07 1.95 2.60; Al 0.08 -0.76 -3.73; Al -2.82 1.63 -2.12; Al -2.81 -2.69 0.68; Al 2.97 1.73 -2.07; Sc 3.01 -2.88 -0.11; Sc 0.09 -0.45 4.22; Sc -2.80 1.95 2.59; Al -1.38 -3.07 -2.69; Al 1.50 -3.02 -2.71; Sc 0.01 4.29 0.68; Sc 2.97 1.88 2.58; Al -1.35 -2.76 3.25; Al -4.28 -0.69 -1.11; Al 1.55 -2.77 3.17; Al -4.19 -0.45 1.65; Al -4.17 1.85 0.14; Al 4.32 -0.55 1.59; Sc -2.81 -0.73 -3.71; Al 4.55 -0.65 -1.11; Sc 2.98 -0.70 -3.65; Al 4.47 1.76 0.20; Al -1.37 4.03 -2.52; Al -1.35 1.61 -4.55; Al -2.81 -0.44 4.18; Al 1.46 4.06 -2.64; Al 1.54 1.64 -4.55; Al 2.97 -0.46 4.17; Sc 2.96 4.21 -0.09; Al -2.80 4.39 0.66; Al -1.41 -5.18 0.14; Al 1.48 -5.29 0.20; Al -1.37 1.91 5.05; Al 1.55 4.28 3.22; Al -1.36 4.31 3.28; Al 1.53 1.89 5.03; Al 0.07 -5.12 2.53; Al -4.22 -3.02 -2.55; Sc 0.09 -5.42 -2.18; Al 4.47 -2.99 -2.68; Al -4.24 -2.77 3.26; Al 4.40 -2.80 3.19; Sc 0.09 -3.09 -5.32; Sc -5.71 1.68 -2.17; Sc -5.64 -2.81 0.65; Al -1.35 -0.73 -6.19; Al -4.21 4.06 -2.55; Sc -2.80 -5.13 2.57; Al 1.54 -0.71 -6.17; Al -4.26 1.62 -4.55; Al 0.09 -2.83 5.78; Sc 5.86 1.67 -2.17; Sc 2.97 -5.20 2.57; Al -5.68 1.93 2.53; Al 4.41 1.64 -4.54; Al 4.46 4.09 -2.65; Sc 0.08 4.00 -5.26; Sc 5.94 -2.81 0.65; Al 5.88 1.93 2.53; Al -2.80 -3.09 -5.29; Al -5.69 -0.72 -3.64; Al 2.98 -3.07 -5.29; Al -1.36 -0.45 6.67; Al -4.26 1.90 5.03; Al 1.54 -0.46 6.68; Al -4.25 4.31 3.26; Al 4.40 4.28 3.21; Al 4.42 1.89 5.02; Al 5.89 -0.72 -3.65; Sc -2.80 -2.81 5.79; Sc -5.70 -0.46 4.14; Sc 2.97 -2.83 5.75; Al -7.05 -0.65 -1.10; Al -2.80 3.99 -5.27; Sc 5.85 -0.46 4.14; Al 0.09 4.26 5.78; Al 0.09 1.66 -7.04; Al -1.35 -5.47 -4.56; Al 2.97 4.01 -5.27; Al 1.55 -5.45 -4.55; Al 0.07 6.34 -3.63; Al -7.09 1.77 0.21; Al -1.36 -5.18 5.02; Al 1.53 -5.19 5.01; Al -7.20 -0.54 1.61; Al 7.34 -0.70 -1.10; Al -4.26 -0.72 -6.17; Al 7.35 -0.44 1.65; Al 7.38 1.88 0.14; Al 4.42 -0.71 -6.17; Sc -2.81 4.28 5.79; Sc -2.81 1.64 -7.03; Sc 2.98 4.25 5.77; Sc 0.08 1.90 7.57; Sc 0.09 6.63 4.15; Sc 2.97 1.66 -7.05; Al -4.26 -0.45 6.65; Al 4.41 -0.46 6.66; Al -2.81 1.91 7.55; Al 2.98 1.89 7.54; Sc -5.69 -3.07 -5.26; Sc 5.87 -3.07 -5.26; Al -1.36 -3.07 -7.81; Al 1.53 -3.06 -7.82; Al -5.70 -2.83 5.78; Al -7.15 1.64 -4.54; Al 5.85 -2.82 5.77; Sc 0.09 -0.71 -8.67; Al 7.31 1.62 -4.55; Al -1.36 -2.79 8.26; Al 1.54 -2.82 8.27; Al -1.36 4.01 -7.80; Al 0.09 -5.43 -7.05; Al 1.53 4.02 -7.80; Al -7.14 1.88 5.01; Al -8.58 1.73 -2.07; Al 7.31 1.89 5.01; Al -2.81 -0.71 -8.68; Sc 0.08 -5.18 7.55; Al 8.76 1.64 -2.13; Al 0.07 -0.45 9.18; Al 2.98 -0.69 -8.68; Al -5.70 1.66 -7.04; Al 5.86 1.66 -7.04; Sc -8.59 -0.71 -3.62; Al -4.25 -3.07 -7.80; Al -1.36 4.29 8.26; Al 1.54 4.26 8.27; Al -7.15 -0.71 -6.15; Al 4.42 -3.06 -7.81; Sc 8.76 -0.73 -3.69; Al -8.59 -0.48 4.14; Al -2.81 -5.16 7.54; Sc -2.81 -0.45 9.13; Al 7.31 -0.72 -6.17; Al 2.97 -5.19 7.54; Sc -5.70 1.90 7.56; Sc 2.97 -0.48 9.20; Al 8.75 -0.45 4.14; Al -4.25 -2.79 8.26; Al -4.25 4.01 -7.80; Sc 5.87 1.90 7.56; Al 4.40 -2.82 8.26; Al -7.14 -0.46 6.66; Al -1.36 1.61 -9.55; Al 4.42 4.02 -7.80; Al 1.55 1.63 -9.61; Al 7.29 -0.45 6.65; Al -9.98 -0.53 1.61; Al -10.15 -0.66 -1.10; Al -4.26 4.29 8.26; Al 10.18 -0.70 -1.10; Al 4.41 4.26 8.26; Al 10.16 -0.43 1.65; Sc -5.70 -0.71 -8.67; Al 1.48 1.80 10.17; Sc 5.86 -0.71 -8.67; Al -1.39 1.84 10.28; Al -4.25 1.61 -9.55; Al 4.40 1.63 -9.61; Al 0.07 -3.10 -10.28; Sc 0.09 6.37 -8.67; Al -5.68 -0.45 9.17; Al 5.87 -0.45 9.17; Sc 0.09 -2.86 10.63; Al 0.07 3.98 -10.28; Sc -2.81 -3.11 -10.25; Al -1.36 -5.47 -9.56; Sc 2.98 -3.05 -10.25; Al 1.55 -5.45 -9.62; Sc -8.58 1.66 -7.05; Al 4.47 1.80 10.16; Al -4.23 1.83 10.28; Al -1.40 -0.72 -11.16; Al 0.07 6.62 9.17; Al 1.58 -0.64 -11.20; Sc -2.81 3.97 -10.25; Sc 8.76 1.64 -7.03; Al -2.81 -2.83 10.67; Sc 2.97 4.03 -10.25; Sc 0.09 4.22 10.63; Al 2.97 -2.93 10.73; Al 1.48 -5.28 10.16; Al -1.39 -5.24 10.27; Al -10.03 -0.72 -6.15; Al -1.38 -0.49 11.70; Al 1.41 -0.54 11.70; Al -2.81 4.25 10.67; Al 2.97 4.15 10.73; Al 10.21 -0.73 -6.17; Al -4.21 -0.72 -11.16; Al 4.36 -0.64 -11.20; Al -10.03 -0.46 6.66; Al -7.16 1.63 -9.61; Al 7.31 1.61 -9.55; Al -5.69 -3.10 -10.28; Al 10.20 -0.45 6.65; Al -8.59 -0.69 -8.67; Al 5.88 -3.10 -10.28; Sc 0.02 1.62 -12.16; Al 8.75 -0.71 -8.67; Sc -5.70 -2.86 10.63; Al -4.24 -0.49 11.70; Sc 5.86 -2.86 10.63; Al -7.09 1.80 10.16; Al 4.53 -0.54 11.70; Al -2.81 1.53 -12.16; Sc -8.59 -0.48 9.19; Sc 8.75 -0.45 9.12; Al 7.33 1.83 10.28; Al 1.49 -2.96 -12.61; Al -1.42 -3.05 -12.67; Sc 2.97 1.66 12.71; Al -7.20 -0.64 -11.20; Sc 0.02 -5.45 -12.16; Al 1.49 4.11 -12.61; Al -1.42 4.03 -12.67; Al 7.35 -0.72 -11.16; Sc -5.63 1.62 -12.16; Sc 5.93 1.62 -12.16; Al -7.02 -0.54 11.70; Al -4.19 -3.05 -12.67; Al 4.46 -2.96 -12.61; Al 7.32 -0.49 11.70; Al -4.19 4.03 -12.67; Al 4.46 4.11 -12.61; Al -9.98 -0.64 -11.20; Al 8.75 1.53 -12.16; Al 10.16 -0.72 -11.16; Sc -8.59 1.66 12.71; Al -10.15 -0.54 11.70; Al 10.18 -0.49 11.70"}, "run_times": ["relaxations with the learned potential PET-MAD, which propose the guest's sites, 4 runs (108 to 240 atoms): 217 to 775 s each on 16 vCPUs (AMD EPYC, Intel Xeon).", "r²SCAN relaxation, 13 runs (108 to 241 atoms): 29 to 293 s each on 8 vCPUs (AMD EPYC).", "r²SCAN single point, with a search for lower electronic states, in the DFT code, 3 runs (108 to 109 atoms): 213 to 227 s each on 8 vCPUs (AMD EPYC).", "PBEsol stresses of the perfect crystal, for its lattice, in the DFT code (4 atoms): 5 s on 16 vCPUs (AMD EPYC).", "PBEsol single point, with a search for lower electronic states, in the DFT code, 2 runs (108 to 109 atoms): 81 to 84 s each on 8 vCPUs (AMD EPYC).", "RPBE stresses of the perfect crystal, for its lattice, in the DFT code (4 atoms): 5 s on 16 vCPUs (AMD EPYC).", "RPBE single point, with a search for lower electronic states, in the DFT code, 2 runs (108 to 109 atoms): 92 to 97 s each on 8 vCPUs (AMD EPYC).", "r²SCAN single point, with a search for lower electronic states, in the DFT code, 2 runs (240 to 241 atoms): 43 to 80 s each on one H100.", "r²SCAN single point, with a search for lower electronic states, in the DFT code, 8 runs (240 to 241 atoms): 38 to 100 s each on one H200.", "PBEsol single point, with a search for lower electronic states, in the DFT code (241 atoms): 606 s on 16 vCPUs (AMD EPYC).", "PBEsol single point, with a search for lower electronic states, in the DFT code, 3 runs (240 to 241 atoms): 26 to 37 s each on one H100.", "RPBE single point, with a search for lower electronic states, in the DFT code (241 atoms): 580 s on 16 vCPUs (AMD EPYC).", "RPBE single point, with a search for lower electronic states, in the DFT code (240 atoms): 26 s on one H100.", "r²SCAN relaxation, in which at least one calculation stopped for want of memory, 14 runs: 391 to 1,821 s each on 8 vCPUs (AMD EPYC, Intel Xeon).", "r²SCAN relaxation, 9 runs (240 to 241 atoms): 22 to 35 s each on one H200.", "r²SCAN relaxation (240 atoms): 1,584 s on 16 vCPUs (AMD EPYC).", "r²SCAN relaxation, 4 runs (240 to 241 atoms): 25 to 49 s each on one H100.", "RPBE single point, with a search for lower electronic states, in the DFT code (241 atoms): 1,019 s on 32 vCPUs (Intel Xeon).", "RPBE single point, with a search for lower electronic states, in the DFT code, 2 runs (240 to 241 atoms): 33 to 36 s each on one H200.", "PBEsol single point, with a search for lower electronic states, in the DFT code (241 atoms): 36 s on one H200."]}